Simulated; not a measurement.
{"formula": "SrTaO3", "space_group": "Pnma", "property": "Bader charges", "method": {"name": "r²SCAN, with Bader's analysis of the density", "program": "our DFT code", "known_error": "In our tests on over 100 crystals, our DFT code's and VASP's mean charges of an element differed by 0.01 e in the median, and by about 0.3 e at most, in perchlorates, where our DFT code's match a calculation with all the electrons."}, "notes": ["A Bader charge is not an oxidation state: in a salt it's usually smaller, and in an alloy it also counts how the atoms share the space.", "Our own script averages the atoms' charges, and gives any maximum of the density on a bond between two like atoms of a non-metal or metalloid to those atoms.", "Electrons between the atoms, as in an electride, count as an atom's unless the density has a maximum there.", "The values leave out spin–orbit coupling."], "structure": {"cell": {"a": 5.68, "b": 8.082, "c": 5.686}, "sites": [["Sr", "4c", 0.005, 0.25, 0.4997], ["Ta", "4a", 0, 0, 0], ["O", "4c", 0.4988, 0.25, 0.4864], ["O", "8d", 0.2256, 0.5068, 0.2743]], "relaxed_in": "r²SCAN", "starting_structure": "a calculated one from the Open Quantum Materials Database"}, "values": {"mean_charges_e": {"Sr": 1.62, "Ta": 2.59, "O": -1.4}, "mean_basin_volumes_Å3": {"Sr": 16.3, "Ta": 9.9, "O": 13.0}}, "ground_state": {"method": "r²SCAN", "program": "our DFT code", "energy_above_hull_meV_per_atom": 72, "magnetic_order": "none"}, "run_times": {"this_property": ["Our DFT code, r²SCAN single point with Bader charges (20 atoms, 350 k-points): 16 s on 16 vCPUs (AMD EPYC)."]}}